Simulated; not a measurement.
{"formula": "Bi2Ge3O9", "space_group": "P6_3/m", "property": "relaxed structure and ground state", "method": {"name": "r²SCAN0", "program": "dft", "in_general": "The crystal is relaxed with density functional theory in a plane-wave PAW code, using r²SCAN0, a hybrid of r²SCAN with a quarter of exact exchange, with spin. DFT starts from a learned potential's guess (PET-MAD or PET-OMat) where that lies near the starting structure, and from the starting structure too where the guess goes far. A few collinear magnetic orders are tried wherever a moment survives, and the relaxation keeps the starting symmetry unless such an order lowers it. All this is at 0 K, for perfectly ordered crystals, without zero-point energy, spin–orbit coupling, a Hubbard U or long-range dispersion forces. Here r²SCAN relaxes each crystal first and searches its magnetic orders. r²SCAN0 then relaxes it again on a coarser k-mesh, and its energy is corrected to the usual mesh by the change that r²SCAN shows between the two. In HSE06, where we tested it, that leaves an error of about 2 meV per atom in an insulator, and up to 20 in a metal. Where both functionals give a crystal no moments and a gap of over 0.15 eV, and r²SCAN shows that the coarser mesh displaces its structure, that is corrected in the same way.", "caveats": ["Spin–orbit coupling, which is left out, may narrow this gap. In our tests on 266 insulators with bismuth, pooled over methods from PBE and r²SCAN to hybrids and G₀W₀, it took 0.45 eV off the gap in the median, and up to 1.7."]}, "values": {"volume_Å3_per_atom": 14.85, "density_g_per_cm3": 6.23, "formation_energy_eV_per_atom": -1.646, "band_gap_eV": 5.84, "least_direct_gap_eV": 5.84, "magnetic_order": "none"}, "structure": {"cell": {"a": 6.992, "c": 9.822}, "sites": [["Bi", "4f", "1/3", "2/3", 0.0246], ["Ge", "6h", 0.2908, 0.0751, 0.25], ["O", "6h", 0.0662, 0.8035, 0.25], ["O", "12i", 0.0834, 0.6546, 0.6033]], "relaxed_in": "r²SCAN0", "starting_structure": "a measured one from the Crystallography Open Database", "before_relaxation": {"space_group": "P6_3/m", "cell": {"a": 7.006, "c": 9.786}, "sites": [["Bi", "4f", "1/3", "2/3", 0.0264], ["Ge", "6h", 0.2917, 0.0778, 0.25], ["O", "6h", 0.07, 0.803, 0.25], ["O", "12i", 0.082, 0.651, 0.605]]}}, "measured": ["Measured at an unlisted temperature: a = 7.006 Å and c = 9.786 Å (Zeitschrift für Kristallographie, 1979; COD 9008278). The relaxed volume is the same. In the measured cell, the relaxed fractional coordinates put every atom within 0.03 Å of its measured place."], "notes_on_the_results": {"notes": ["Relaxed Bi₂Ge₃O₉: space group P6_3/m, 28 atoms in the primitive cell, 14.85 Å³ per atom, 6.23 g/cm³", "Neighbours: Bi has 6 O (3 at 2.12 and 3 at 2.75 Å) [BiO₃ trigonal pyramid]. Ge has 4 O (2 at 1.72, 1 at 1.74 and 1 at 1.76 Å) [GeO₄ tetrahedron, angles 103 to 114°]. O1 has 2 Ge at 1.74 and 1.76 Å (130° apart). O2 has 1 Ge at 1.72 Å and 2 Bi at 2.12 and 2.75 Å. The shortest Ge–Ge distance is 3.17 Å and Bi–Ge 3.56 Å.", "The strongest bonds, judged by their lengths, form layers, but the longer bonds between those, of which the shortest is Bi–O at 2.75 Å, add up to enough for the network to count as three-dimensional. They wouldn't if all were about 0.1 Å longer, so calling it three-dimensional says little about how firmly the layers hold.", "Formation energy: −1.646 eV per atom, from rhombohedral Bi (space group R-3m), Ge (space group Fd-3m) and O₂ molecules.", "Magnetism: no moments.", "r²SCAN had relaxed the crystal to 15.02 Å³ per atom.", "Band gap (r²SCAN0): 5.84 eV, direct, at Γ. Spin–orbit coupling, which is left out, may narrow this gap. In our tests on 266 insulators with bismuth, pooled over methods from PBE and r²SCAN to hybrids and G₀W₀, it took 0.45 eV off the gap in the median, and up to 1.7. On this structure r²SCAN's gap is 3.93 eV, and direct."]}, "run_times": {"this_calculation": ["r²SCAN single point, 2 runs (28 atoms): 6 s (48 k-points, spin-polarised) and 6 s (108 k-points) on 16 vCPUs (AMD EPYC).", "r²SCAN single point (28 atoms, 18 k-points): 11 s on 4 vCPUs (AMD EPYC).", "r²SCAN relaxation (28 atoms, 48 k-points, 6 steps): 33 s on 16 vCPUs (Intel Xeon).", "r²SCAN relaxation (28 atoms, 108 k-points, 2 steps): 3 s on one H100 GPU.", "r²SCAN0 relaxation (28 atoms, 18 k-points, 7 steps): 2.1 min on 16 vCPUs (AMD EPYC).", "r²SCAN single point with band energies (28 atoms, 48 k-points, bands at 38 k-points): 10 s on 16 vCPUs (AMD EPYC).", "r²SCAN single point with band energies (28 atoms, 48 k-points, bands at 3 k-points): 16 s on 4 vCPUs (Intel Xeon).", "r²SCAN0 single point (28 atoms, 18 k-points): 17 s on 16 vCPUs (AMD EPYC).", "Together these used 54 vCPU-minutes and 3 s of an H100."]}}